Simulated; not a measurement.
{"formula": "AlGeO3", "space_group": "P-31m", "property": "point defect", "of": {"defect": "Ge vacancy"}, "method": {"name": "r²SCAN supercell at one k-point, searched from several starting structures in PBEsol, corrected for its size, and set against HSE06's band edges", "program": "VASP 6.6.1, with our DFT code for the band edges and the permittivity, and pydefect 0.10.1 for the correction", "known_error": "This sort of defect wasn't checked systematically, but donors' levels deeper than 0.1 eV were 0.4 eV from measured ones on average, and anion vacancies' 0.6 eV; formation energies were 0.5 eV off for Schottky and Frenkel pairs, nearly all in halides, and a like calculation of neutral oxygen vacancies was 0.8 eV off."}, "notes": ["Charges from +4 to −4 were calculated, in a supercell of 80 atoms whose images lie 9.6 Å apart. There, at one mean-value k-point, away from Γ, VASP relaxed 36 defect structures with PBEsol, and then, with r²SCAN, the best at each charge that the defect held. A relaxation stops, often at its first step in the second functional, once it is predicted to gain under 4 meV more in the first or 8 meV in the second, and that gain is counted. One that runs out of steps may have up to 50 meV left. The size correction (after Kumagai and Oba) uses a static permittivity of 6.8 to 9.9 by axis.", "The remaining notes are on the crystal's structure and ground state.", "The gap in r²SCAN is typically 20 to 30% too narrow, by our tests."], "caution": "Some of these results are doubtful; see the notes after them.", "values": {"host_band_gap_eV": 5.04, "stable_charges": null, "transition_levels": [{"charges": "+1/0", "above_valence_band_eV": null, "below_conduction_band_eV": null}, {"charges": "0/-2", "above_valence_band_eV": null, "below_conduction_band_eV": null}, {"charges": "-2/-3", "above_valence_band_eV": null, "below_conduction_band_eV": null}], "formation_energy_with_fermi_level_at_valence_band_top_eV": {"+3": 6.76, "+2": 6.53, "+1": 6.43, "0": 8.06, "-2": null, "-3": 14.48}, "formation_energy_with_fermi_level_in_mid_gap_eV": null, "growth_for_these_energies": {"favours_the_defect": "most", "chemical_potentials_from_elements_at_0_K_eV": {"Ge": 0.0}, "in_equilibrium_with": ["the phases into which the crystal would decompose, in its place", "elemental Ge"]}, "unpaired_electrons": {"+1": 1, "0": null, "-2": 0, "-3": 1}}, "structure": {"cell": {"a": 4.822, "c": 5.785}, "sites": [["Al", "2c", "1/3", "2/3", 0], ["Ge", "2e", 0, 0, 0.2916], ["O", "6k", 0.3446, 0, 0.1798]], "relaxed_in": "r²SCAN", "starting_structure": "a calculated one from the Open Quantum Materials Database"}, "ground_state": {"method": "r²SCAN", "program": "our DFT code", "energy_above_hull_meV_per_atom": 19, "magnetic_order": "none"}, "notes_on_the_results": {"notes": ["Aligned by the mean electrostatic potential, HSE06's valence-band top lies 0.61 eV below r²SCAN's, and its conduction-band bottom 0.30 eV above r²SCAN's, whose gap is 4.13 eV with the supercell's settings. Unless it is said below, a deep level stays put while those edges move, so its depth changes by that edge's shift.", "At a charge of 0, with two unpaired electrons and 92% of the atoms' spin on three O, one O atom nearby moves 1.9 Å, into the empty site, and then has 1 Ge at 1.78 Å. At a charge of +1, with one unpaired electron and 73% of the atoms' spin on one O, one O atom nearby moves 2.0 Å, into the empty site, and then has 1 O at 1.47 Å. At a charge of −3, with one unpaired electron and 51% of the atoms' spin on one Ge, one Ge atom nearby moves 1.7 Å, to lie between two empty sites, and then has 6 O at 1.91 Å.", "At a charge of +2 it or the atoms near it can rearrange, but the best such structure that was found misses being stable by 0.09 eV where it comes nearest: one O atom nearby moves 2.0 Å, into the empty site, and then has 2 O at 1.50 Å.", "These energies put the crystal 19 meV per atom above its competing phases of other formulas, which is within the functional's error, so it is taken as level with them, which narrows the chemical potentials' range or fixes them.", "The following capture's numbers are only for information, and aren't settled, since the energy of one of its two charges isn't. At a charge of 0 the defect can capture an electron from the conduction-band bottom, which frees 2.67 eV. The atoms then move, by 5.2 amu^½ Å in mass-weighted distance, and give 1.20 eV to phonons, so the emission peaks at 1.47 eV. Of that relaxation, 0.35 eV is the correction for the cell's size, mostly for the ions' polarisation beyond it. The motion and its forces are only those within the cell. By the forces that set off that motion, the phonons' mean energy is 65 meV, and so the Huang–Rhys factor is 18. That makes the band 0.66 eV wide at half its height in the cold, and 0.71 eV at 300 K. The two states' parabolas cross 0.45 eV up, which is the classical barrier to capture without light. Any error in HSE06's gap passes into these energies. This capture is at the level (0/−1), 2.37 eV above the valence-band top and 2.67 eV below the conduction-band bottom. That isn't among the levels above, since the state at a charge of −1 misses being stable by 0.23 eV where it comes nearest. In that state, with one unpaired electron and 92% of the atoms' spin on two O, one O atom nearby moves 1.8 Å, into the empty site, and then has 1 Ge at 1.73 Å, and 4 atoms have between them formed 2 Ge–O bonds of 1.73 to 2.04 Å.", "At a charge of −4 at least one starting structure didn't settle, or rearranged the whole cell, and is left out. The spin isn't settled, since with no unpaired electrons the charge of 0 lies only about 0.02 eV higher than with two.", "The closed shell at a charge of −2 came out unstable beside a stable open one, from whose structure it wasn't started. So a lower form or spin of it may have been missed, and its energy and levels aren't settled. That charge may be the lowest in mid-gap, so the energy there isn't settled. A separate search, for the crystal's doping limits, found this defect lower, with a formation energy at the valence-band top of 9.40 eV at a charge of −1, 11.43 eV at −2 and 17.96 eV at −4. So which charges are stable isn't settled, nor is any level or energy that this undercuts. Two or more of the vacancy's holes can bond the anions around it in many ways, and the search began from few of those. In our tests on cations' vacancies a wider one lowered some states by over 1 eV, and changed the stable charges of 25 of 38, mostly by adding a positive one low in the gap. So at the charges that hold that many holes the energy may be too high, and a stable charge or a level may be missing or wrong.", "These numbers aren't settled, and are only for information. The charges that came out stable are +1, 0 and −3. With the Fermi level at the valence-band top, the formation energy came out at 10.44 eV at a charge of −1, 13.49 eV at −2 and 20.70 eV at −4. Counted from the valence-band top, the runs put the level (+1/0) at 1.63 eV and the level (0/−3) at 2.14 eV. In mid-gap the formation energy came out at 6.93 eV.", "With the Fermi level at the valence-band top, the formation energy is 9.04 eV at a charge of +4. By these runs that charge is never stable, and in a larger cell the defect may not keep it.", "O₂ is taken as no richer than at 1000 K and 1 bar, and all else is at 0 K. With the Fermi level less than 0.21 eV below the conduction-band bottom its energy is below zero, so it would form until it had pushed the Fermi level back.", "The size correction reaches 2.7 eV, so the energy at a charge of −3 is less sure. Its structure at a charge of −2 isn't described here, and may differ by bonds that are broken or made. Each charge's spin was chosen at a k-point that splits degenerate levels, and in PBEsol unless another came close there, so a higher one may be the true one. Only the nearest neighbours are listed, so longer bonds may be left out. HSE06 often makes so wide a gap too narrow, by a few tenths of an eV or, in the widest, by over 2 eV, so levels may lie further from one edge or both than is given, and one just inside the true gap may be missed. The edges' error also passes into the formation energies of charged states, and of those with a shallow or localised carrier."]}, "run_times": {"this_property": ["Our DFT code, r²SCAN single point (10 atoms, 81 k-points): 8 s on 4 vCPUs (AMD EPYC 7R43).", "Our DFT code, HSE06 single point with band energies (10 atoms, 4×4×4 k-mesh, bands at 1 k-point): 8 s on 16 vCPUs (AMD EPYC).", "Our DFT code, r²SCAN single point with band energies (10 atoms, 180 k-points, bands at 4 k-points): 6 s on 4 vCPUs (Intel Xeon 6975P-C).", "Our DFT code, r²SCAN DFPT Γ-point phonons, permittivity and Born charges with their ground state (10 atoms, 81 k-points, further k-points of its own for the field's response): 22 s on 4 vCPUs (AMD EPYC 9R45).", "pydefect, finite-size charge corrections, 42 runs: 2 to 4 s each on 4 vCPUs (AMD EPYC), summing to 1.7 min.", "Its runs, timed or not, include those on the perfect crystal, and any on an element, but not those behind its hull of competing phases."]}}